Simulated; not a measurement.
{"formula": "Ni5SnAs", "space_group": "P4/mmm", "property": "relaxed structure and formation energy", "method": {"name": "r²SCAN", "program": "dft", "known_error": "On alloys and other crystals with few anions or none in our tests, it missed measured formation enthalpies by 0.05 eV per atom and volumes by 1.5% on average. Its competing phases and elements may have used any of our builds. Put on one zero, their energies agreed within 0.13 meV per atom in nine of ten, but about one magnetic run in fifty ended in another state."}, "notes": ["A learned potential took the relaxation's first steps, and DFT finished it. No distortion of lower symmetry was looked for, except any that an order of spins or orbitals brings, so the crystal may be unstable against one.", "The values with spin–orbit coupling rest on a further run, with no atom moved. All the others leave it out.", "The hull is built from a list of measured and predicted phases of these elements, in the same method. Most of those were relaxed by a learned potential and then loosely by DFT, which in a few left the potential's cell as it was.", "In our tests the cohesive energies of 22 transition metals missed by 0.4 eV per atom on average, and a compound carries its elements' errors in proportion.", "The states at the Fermi level are averaged over about 0.1 eV.", "A label such as Ni1 counts that element's sites, in the structure's order.", "Our list of phases has no other structure of this formula, so none was compared.", "r²SCAN puts grey tin, the reference for Sn, about 0.1 eV per atom too far below white tin, the metal (against the real difference in Mehl et al., arXiv:2010.07168). So a metal's formation energy can be about 0.1 eV too high for each Sn atom, as our fit to measured intermetallics also finds, with a wide scatter. That changes its energy above the hull only where elemental Sn is a competing phase."], "values": {"formation_energy_eV_per_atom": -0.194, "energy_above_hull_meV_per_atom": 0, "cohesive_energy_eV_per_atom": 4.39, "band_gap_eV": 0.0, "states_at_fermi_level_per_eV_per_atom": 0.7, "unenhanced_sommerfeld_coefficient_mJ_per_K2_per_mol_of_atoms": 1.66, "density_g_per_cm3": 9.03, "volume_Å3_per_atom": 12.79, "magnetic_order": "none", "formation_energy_with_spin_orbit_eV_per_atom": -0.193, "band_gap_with_spin_orbit_eV": 0.0, "states_at_fermi_level_with_spin_orbit_per_eV_per_atom": 0.7, "dimensions_of_bonding": 3, "is_polar": false, "nearest_neighbours_Å": {"Ni–As": 2.32, "Ni–Ni": 2.61, "Ni–Sn": 2.61}, "neighbours": {"Ni1": "8 Ni at 2.61 Å and 4 Sn at 2.65 Å [cuboctahedron]", "Ni2": "2 As at 2.32 Å (107° apart), 7 Ni (2 at 2.61, 4 at 2.65 and 1 at 2.76 Å) and 2 Sn at 2.61 Å", "Sn": "12 Ni (8 at 2.61 and 4 at 2.65 Å) [cuboctahedron]", "As": "8 Ni at 2.32 Å [AsNi₈ cube]"}, "shortest_distances_of_other_pairs_Å": {"Sn–Sn": 3.74}, "lowest_mixture_of_other_formulas": [{"formula": "Ni12As5", "space_group": "I4/m", "share_of_atoms": 0.486, "formation_energy_eV_per_atom": -0.224, "structure_is_by_analogy": true}, {"formula": "Ni3Sn2", "space_group": "Pnma", "share_of_atoms": 0.357, "formation_energy_eV_per_atom": -0.215, "structure_is_from": "the Materials Project"}, {"formula": "Ni", "share_of_atoms": 0.157}], "energy_above_that_mixture_meV_per_atom": -8}, "structure": {"cell": {"a": 3.742, "c": 6.395}, "sites": [["Ni", "1a", 0, 0, 0], ["Ni", "4i", 0, 0.5, 0.2845], ["Sn", "1c", 0.5, 0.5, 0], ["As", "1b", 0, 0, 0.5]], "relaxed_in": "r²SCAN", "before_relaxation": {"source": "a calculated one from the Open Quantum Materials Database", "space_group": "P4/mmm", "cell": {"a": 3.776, "c": 6.456}, "sites": [["Ni", "1a", 0, 0, 0], ["Ni", "4i", 0, 0.5, 0.2849], ["Sn", "1c", 0.5, 0.5, 0], ["As", "1b", 0, 0, 0.5]]}}, "notes_on_the_results": {"notes": ["The formation energy is relative to ferromagnetic fcc Ni, grey Sn and black As (not its usual form).", "The relaxed crystal is itself among the listed phases, one from OQMD.", "No lower state came from starting with parallel or opposed spins. The first, coarse run had moments, which died in the relaxation."]}, "run_times": {"relaxation_and_ground_state": ["The learned potential PET-OMat, first guess at the structure, which DFT may not use (7 atoms): 12 s on 4 vCPUs (AMD EPYC).", "r²SCAN single point, 12 runs: from 7 s (7 atoms, 392 k-points, light settings) to 28 s (14 atoms, 196 k-points, spin-polarised, light settings) on 4 vCPUs (AMD EPYC), summing to 3.0 min.", "r²SCAN relaxation, 2 runs (7 atoms, 392 k-points, spin-polarised, 6 steps): 10 to 12 s each on 16 vCPUs (AMD EPYC).", "r²SCAN single point with band energies (7 atoms, 486 k-points, bands at 233 k-points): 17 s on 4 vCPUs (AMD EPYC).", "r²SCAN single point with density of states (7 atoms, 216 k-points, 1,728-point k-mesh for the density of states): 15 s on 4 vCPUs (AMD EPYC).", "r²SCAN+SOC single point with density of states (7 atoms, 216 k-points, 1,728-point k-mesh for the density of states): 16 s on 16 vCPUs (AMD EPYC).", "Together these used 25 vCPU-minutes."]}}